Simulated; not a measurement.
{"formula": "Eu3GdV4O16", "space_group": "C222", "property": "electric field gradients and quadrupole couplings", "method": {"name": "r²SCAN", "program": "dft", "known_error": "In our tests on 74 crystals, none a known magnet or with a U, 83 quadrupole couplings lay typically 10% from the measured ones, but small ones can be far off, and in four salts with nearly degenerate d orbitals Fe's Mössbauer splittings were mostly 1.6 to 3 times too large."}, "notes": ["The gradients are for atoms at rest. Vzz is the tensor's principal value of largest size. A coupling is the size of eQVzz/h, for the isotope's tabulated quadrupole moment Q (Stone, IAEA, INDC(NDS)-0833, 2021). A site's number counts its element's sites in the structure's order.", "Spin–orbit coupling is left out, which can move the gradients at and beside Eu and Gd. In our tests it moved some heavy elements' by next to nothing, and Bi's in Bi₂Se₃ by over half.", "The gradient at Gd is less sure than the known error says: in our tests on three metals, Gd's was 0.4 to 1.6 times the measured one.", "The gradients are those of the magnetic state, whose order, uneven filling of the orbitals or slight distortion can give a site a gradient or an asymmetry that the structure's symmetry forbids. Where it makes a site's atoms differ, the largest is given. An NQR line leaves out the hyperfine field of that order, which would split it.", "The remaining notes are on the crystal's structure and ground state.", "r²SCAN puts Eu's filled 4f levels too high, which narrows the gap of a compound of divalent Eu or closes it, and its volume can be 5% too small. It also binds trivalent Eu too weakly, by about 0.6 eV for each Eu atom beyond its usual error, in our test against measurement.", "Beside the open 4f shell of trivalent Ce, Eu or Yb, the gap in r²SCAN usually opens at the 4f levels, and was 4 to 8 times too narrow in our tests on five oxides.", "r²SCAN can choose the wrong magnetic order, or give one to a crystal that really has none."], "caution": "Some of these results are doubtful; see the notes after them.", "structure": {"cell": {"a": 6.355, "b": 10.274, "c": 10.2}, "sites": [["Eu", "2a", 0, 0, 0], ["Eu", "4k", 0.25, 0.25, 0.2505], ["Gd", "2c", 0.5, 0, 0.5], ["V", "2b", 0, 0.5, 0], ["V", "2d", 0, 0, 0.5], ["V", "4k", 0.25, 0.25, 0.7495], ["O", "8l", 0.0799, 0.3408, 0.6576], ["O", "8l", 0.078, 0.1605, 0.8413], ["O", "8l", 0.1715, 0.4102, 0.0919], ["O", "8l", 0.1722, 0.0902, 0.4089]], "relaxed_in": "r²SCAN", "starting_structure": "a guess, made by putting other elements into another crystal's structure, and relaxing or resizing it with learned potentials"}, "values": {"sites": {"Eu1": {"Vzz_1e21_V_per_m2": null}, "Eu2": {"Vzz_1e21_V_per_m2": null}, "Gd": {"Vzz_1e21_V_per_m2": 5.38, "asymmetry": 0.29, "isotope": "155Gd", "quadrupole_coupling_size_MHz": 165, "highest_NQR_line_MHz": 83.7}, "V1": {"Vzz_1e21_V_per_m2": -4.29, "asymmetry": 0.17, "Vzz_axis": "along a", "isotope": "51V", "quadrupole_coupling_size_MHz": 5.4, "highest_NQR_line_MHz": 1.15}, "V2": {"Vzz_1e21_V_per_m2": -4.37, "asymmetry": 0.01, "Vzz_axis": "along a", "isotope": "51V", "quadrupole_coupling_size_MHz": 5.49, "highest_NQR_line_MHz": 1.18}, "V3": {"Vzz_1e21_V_per_m2": -4.1, "asymmetry": 0.12, "Vzz_axis": "along a", "isotope": "51V", "quadrupole_coupling_size_MHz": 5.16, "highest_NQR_line_MHz": 1.1}, "O1": {"Vzz_1e21_V_per_m2": 1.85, "asymmetry": 0.81, "isotope": "17O", "quadrupole_coupling_size_MHz": 1.15, "highest_NQR_line_MHz": 0.313}, "O2": {"Vzz_1e21_V_per_m2": 1.99, "asymmetry": 0.72, "isotope": "17O", "quadrupole_coupling_size_MHz": 1.23, "highest_NQR_line_MHz": 0.341}, "O3": {"Vzz_1e21_V_per_m2": 1.98, "asymmetry": 0.75, "isotope": "17O", "quadrupole_coupling_size_MHz": 1.23, "highest_NQR_line_MHz": 0.339}, "O4": {"Vzz_1e21_V_per_m2": 2.13, "asymmetry": 0.6, "isotope": "17O", "quadrupole_coupling_size_MHz": 1.32, "highest_NQR_line_MHz": 0.373}}}, "ground_state": {"method": "r²SCAN", "program": "dft", "energy_above_hull_meV_per_atom": 0, "magnetic_order": "ferrimagnetic", "kind_of_order_is_decided_in_this_method": false}, "notes_on_the_results": {"notes": ["In 10²¹ V/m², Vzz comes out as +5.99 (asymmetry 0.47) at Eu1 and +6.51 (asymmetry 0.06) at Eu2. That isn't given as a value, since the f shell isn't half full, and this calculation can't be relied on for which of its orbitals are filled.", "By Löwdin's projections, V1's d orbitals hold 3.27 electrons, and dxy + dx²−y² − (dxz + dyz)/2 − dz² is −0.02, with z along the axis of Vzz; V2's d orbitals hold 3.27 electrons, and dxy + dx²−y² − (dxz + dyz)/2 − dz² is −0.02, with z along the axis of Vzz; V3's d orbitals hold 3.27 electrons, and dxy + dx²−y² − (dxz + dyz)/2 − dz² is −0.02, with z along the axis of Vzz. These counts move charge from anions to cations, so they compare only between sites with like neighbours, and to about 0.03 electron. A positive imbalance makes Vzz more positive, but uneven p orbitals, which aren't counted, often outweigh it.", "Where the asymmetry is near 1, Vzz's sign and axis say little.", "The remaining notes are on the crystal's structure and ground state.", "Its Eu has a moment of about 6 μB, which marks it as trivalent, or nearly so. The real trivalent ion has no moment in its ground state, since its orbital moment, which is left out here, cancels its spin. r²SCAN also puts its one empty majority-spin 4f level at or just above the Fermi level, which closes any real gap or makes it far too narrow.", "The magnetic order is undecided, since the lowest states are too close to rank with confidence."]}, "run_times": {"this_property": ["r²SCAN single point with electric field gradients (24 atoms, 144 k-points, spin-polarised): 3.0 min on 16 vCPUs (Intel Xeon).", "r²SCAN single point (24 atoms, 144 k-points, spin-polarised): 4.5 min on 16 vCPUs (Intel Xeon).", "Together these used 2.0 vCPU-hours."]}}